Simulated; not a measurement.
{"formula": "ZnPu2F8", "space_group": "C2/m", "property": "electric field gradients and quadrupole couplings", "method": {"name": "r²SCAN+U (U = 1 eV on Pu)", "program": "dft", "known_error": "In our tests on 74 crystals, none a known magnet or with a U, 83 quadrupole couplings lay typically 10% from the measured ones, but small ones can be far off, and in four salts with nearly degenerate d orbitals Fe's Mössbauer splittings were mostly 1.6 to 3 times too large."}, "notes": ["The gradients are for atoms at rest. Vzz is the tensor's principal value of largest size. A coupling is the size of eQVzz/h, for the isotope's tabulated quadrupole moment Q (Stone, IAEA, INDC(NDS)-0833, 2021). A site's number counts its element's sites in the structure's order.", "Spin–orbit coupling is left out, which can move the gradients at and beside Pu. In our tests it moved some heavy elements' by next to nothing, and Bi's in Bi₂Se₃ by over half.", "The gradients are those of the magnetic state, whose order, uneven filling of the orbitals or slight distortion can give a site a gradient or an asymmetry that the structure's symmetry forbids. Where it makes a site's atoms differ, the largest is given. An NQR line leaves out the hyperfine field of that order, which would split it.", "The remaining notes are on the crystal's structure and ground state.", "With spin–orbit coupling a gap in r²SCAN+U is usually too narrow, so it needn't be nearer the real one than the gap without.", "r²SCAN+U can choose the wrong magnetic order, or give one to a crystal that really has none."], "caution": "The crystal's structure or ground state is in some doubt; see the notes after the results.", "structure": {"cell": {"a": 9.878, "b": 7.342, "c": 4.697, "beta": 108.66}, "sites": [["Zn", "2a", 0, 0, 0], ["Pu", "4i", 0.3247, 0, 0.6453], ["F", "4i", 0.1205, 0, 0.753], ["F", "4i", 0.4176, 0, 0.1984], ["F", "8j", 0.1473, 0.1874, 0.2632]], "relaxed_in": "r²SCAN+U (U = 1 eV on Pu)", "starting_structure": "a calculated one from the Alexandria database"}, "values": {"sites": {"Zn": {"Vzz_1e21_V_per_m2": -6.9, "asymmetry": 0.33, "Vzz_axis": "towards a neighbouring F", "isotope": "67Zn", "quadrupole_coupling_size_MHz": 20.4, "highest_NQR_line_MHz": 5.99}, "Pu": {"Vzz_1e21_V_per_m2": null}, "F1": {"Vzz_1e21_V_per_m2": 8.59, "asymmetry": 0.11}, "F2": {"Vzz_1e21_V_per_m2": -3.08, "asymmetry": 0.76}, "F3": {"Vzz_1e21_V_per_m2": -5.04, "asymmetry": 0.71}}}, "ground_state": {"method": "r²SCAN+U", "program": "dft", "energy_above_hull_meV_per_atom": 90, "magnetic_order": "antiferromagnetic"}, "notes_on_the_results": {"notes": ["In 10²¹ V/m², Vzz comes out as +27.6 (asymmetry 0.13) at Pu. That isn't given as a value, since the f shell may be partly filled, and this calculation can't be relied on for which of its orbitals are filled.", "The remaining notes are on the crystal's structure and ground state.", "The ground state's moments on plutonium are the spins alone, without the orbital moments that spin–orbit coupling brings. The real moments on plutonium, and their order, may be quite different, or they may vanish.", "The electrons with a U may settle in several states, and this is the lowest that a search found in this cell."]}, "run_times": {"this_property": ["r²SCAN+U single point with electric field gradients (11 atoms, 252 k-points, spin-polarised): 88 s on 16 vCPUs (Intel Xeon)."]}}